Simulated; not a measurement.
{"formula": "CeIn2GaI6", "space_group": "R3", "property": "Bader charges", "method": {"name": "r²SCAN+U (U = 1 eV on Ce), with Bader's analysis of the density", "program": "our DFT code", "known_error": "In our tests on over 100 crystals, our DFT code's and VASP's mean charges of an element differed by 0.01 e in the median, and by about 0.3 e at most, in perchlorates, where our DFT code's match a calculation with all the electrons."}, "notes": ["A Bader charge is not an oxidation state: in a salt it's usually smaller, and in an alloy it also counts how the atoms share the space.", "Our own script averages the atoms' charges, and gives any maximum of the density on a bond between two like atoms of a non-metal or metalloid to those atoms.", "The values leave out spin–orbit coupling.", "The remaining notes are on the crystal's structure and ground state.", "In our tests on UO₂, CeO₂ and CeF₃, the gap in r²SCAN+U was about 1 to 3 eV too narrow (against the measured gaps in Chen and Kaltsoyannis, J. Phys. Chem. C 126, 11426, 2022; Lukens et al., Chemical Science, 2023; and Itoh et al., Journal of Luminescence, 2009).", "r²SCAN+U can choose the wrong magnetic order, or give one to a crystal that really has none."], "caution": "The crystal's structure or ground state is in some doubt; see the notes after the results.", "values": {"mean_charges_e": {"Ce": 1.85, "In": 0.67, "Ga": 0.61, "I": -0.63}, "mean_basin_volumes_Å3": {"Ce": 22.7, "In": 34.6, "Ga": 25.4, "I": 53.7}}, "structure": {"cell": {"a": 8.554, "c": 21.732}, "sites": [["Ce", "3a", 0, 0, 0], ["In", "3a", 0, 0, 0.2016], ["In", "3a", 0, 0, 0.6943], ["Ga", "3a", 0, 0, 0.4949], ["I", "9b", 0.0036, 0.3945, 0.2564], ["I", "9b", 0.0272, 0.6336, 0.7571]], "relaxed_in": "r²SCAN+U (U = 1 eV on Ce)", "starting_structure": "a calculated one from the Alexandria database"}, "ground_state": {"method": "r²SCAN+U", "program": "our DFT code", "energy_above_hull_meV_per_atom": 64, "magnetic_order": "ferromagnetic", "kind_of_order_is_decided_in_this_method": false}, "notes_on_the_results": {"notes": ["The basins leave out 4% of the cell, where the density is under 0.001 electrons per bohr³.", "The remaining notes are on the crystal's structure and ground state.", "The magnetic order is undecided, since the lowest states are too close to rank with confidence. The spins lie 8.6 Å or more apart and hardly couple, so they would be paramagnetic at all but the lowest temperatures."]}, "run_times": {"this_property": ["Our DFT code, r²SCAN+U single point with Bader charges (10 atoms, 128 k-points, spin-polarised): 1.8 min on 16 vCPUs (Intel Xeon)."]}}